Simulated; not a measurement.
{"formula": "RbK3(TeO3)2", "space_group": "P-3", "property": "orbital make-up of the electronic states", "method": {"name": "r²SCAN, with Löwdin's projections of the states", "program": "our DFT code", "known_error": "In our tests on 61 crystals, our DFT code and VASP agreed within 0.05 eV on a centre and 1 point on a share nine times in ten, but another choice of orbitals often changes a share by 10 to 60% of itself, and typically moves a centre by 0.1 eV, or by 0.3 for an early metal's d and 0.7 for a metal's p."}, "notes": ["Our DFT code projects the states on free atoms' orbitals, made orthogonal by Löwdin's method, and our own script averages over energy, so counts and shares are approximate.", "A shell's centre is the mean energy of the middle 80% of its filled states, over all its element's atoms, and its marks are the means around their 10% and 90% points. Its count includes its share of the bonds, so a formally empty shell has one too.", "What a shell has below the lowest energy that is counted, as in the 2s bands of N, O and F, is left out, so its count can be short.", "Energies are from the valence-band top, and states are counted down to −12 eV, or −17 for Rb 4p, K 3p and Te 5s. A shell may have gaps between its marks, so its centre is a mean and needn't be a level. Weight in a distant band can pull a mark far out, and the centre too.", "The shares of the highest filled and the lowest empty state are means over any states that are degenerate with them. Those within 0.3 eV can differ, since a flatter band nearby can outweigh that state.", "The rest of the states lies in shells that aren't named, such as most elements' outer s, or in no orbital, as between the atoms. Most metals' empty p shells aren't projected on, so their neighbours' counts and shares take in part of that weight.", "These states are calculated without spin–orbit coupling, which would split Rb 4p and Te 5p.", "The remaining notes are on the crystal's structure and ground state.", "The gap in r²SCAN is typically 20 to 30% too narrow, by our tests."], "structure": {"cell": {"a": 6.36, "c": 7.241}, "sites": [["Rb", "1a", 0, 0, 0], ["K", "1b", 0, 0, 0.5], ["K", "2d", "1/3", "2/3", 0.3771], ["Te", "2d", "1/3", "2/3", 0.8433], ["O", "6g", 0.1048, 0.3838, 0.7256]], "relaxed_in": "r²SCAN", "starting_structure": "a calculated one, made by putting other elements into a structure from the Materials Project or the Crystallography Open Database and relaxing it with the learned potential PET-OMat"}, "values": {"filled_shells": {"Rb 4p": {"electrons_per_atom": 6.0, "centre_eV": -9.16, "lower_mark_eV": -9.2, "upper_mark_eV": -9.0}, "K 3p": {"electrons_per_atom": 6.0, "centre_eV": -11.68, "lower_mark_eV": -11.8, "upper_mark_eV": -11.4}, "Te 5s": {"electrons_per_atom": 1.2, "centre_eV": -7.93, "lower_mark_eV": -8.7, "upper_mark_eV": -1.2}, "Te 5p": {"electrons_per_atom": 2.1, "centre_eV": -3.52, "lower_mark_eV": -4.8, "upper_mark_eV": -1.5}, "O 2p": {"electrons_per_atom": 5.1, "centre_eV": -1.6, "lower_mark_eV": -4.2, "upper_mark_eV": -0.4}}, "shares_within_0.3_eV_of_the_valence_band_top_percent": {"O 2p": 77, "Te 5p": 9, "Te 5s": 8, "the rest": 7}, "shares_within_0.3_eV_of_the_conduction_band_bottom_percent": {"Te 5p": 42, "O 2p": 26, "the rest": 31}, "shares_of_the_highest_filled_state_percent": {"O 2p": 81, "Te 5p": 7, "Te 5s": 6, "the rest": 6}, "shares_of_the_lowest_empty_state_percent": {"Te 5p": 39, "O 2p": 25, "the rest": 36}}, "ground_state": {"method": "r²SCAN", "program": "our DFT code", "energy_above_hull_meV_per_atom": 6, "magnetic_order": "none"}, "notes_on_the_results": {"notes": ["The highest energy at which Rb 4p holds most of the states is −8.97 eV, and the next band begins 0.20 eV above that. The highest energy at which K 3p holds most of the states is −11.37 eV, and the next band begins 2.15 eV above that."]}, "run_times": {"this_property": ["Our DFT code, r²SCAN single point with density of states (12 atoms, 100 k-points, 800-point k-mesh for the density of states): 10 s on 16 vCPUs (AMD EPYC)."]}}